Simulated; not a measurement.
{"formula": "CoPdRhS4", "space_group": "Imma", "property": "orbital make-up of the electronic states", "method": {"name": "r²SCAN, with Löwdin's projections of the states", "program": "our DFT code", "known_error": "In our tests on 61 crystals, our DFT code and VASP agreed within 0.05 eV on a centre and 1 point on a share nine times in ten, but another choice of orbitals often changes a share by 10 to 60% of itself, and typically moves a centre by 0.1 eV, or by 0.3 for an early metal's d and 0.7 for a metal's p."}, "notes": ["Our DFT code projects the states on free atoms' orbitals, made orthogonal by Löwdin's method, and our own script averages over energy, so counts and shares are approximate.", "A shell's centre is the mean energy of the middle 80% of its filled states, over all its element's atoms, and its marks are the means around their 10% and 90% points. Its count includes its share of the bonds, so a formally empty shell has one too.", "Energies are from the Fermi level, and states are counted down to −12 eV, or −17 for S 3p. A shell may have gaps between its marks, so its centre is a mean and needn't be a level. Weight in a distant band can pull a mark far out, and the centre too.", "Densities of states are of both spins, and are converged to about 5%, except beside narrow peaks and in dips. Those at the Fermi level are averaged over about 0.1 eV, so beside a steep edge they take in its tail.", "The rest of the states lies in shells that aren't named, such as most elements' outer s, or in no orbital, as between the atoms. Most metals' empty p shells aren't projected on, so their neighbours' counts and shares take in part of that weight."], "structure": {"cell": {"a": 6.804, "b": 7.063, "c": 9.578}, "sites": [["Co", "4c", 0.25, 0.25, 0.25], ["Pd", "4e", 0, 0.25, 0.6322], ["Rh", "4a", 0, 0, 0], ["S", "8h", 0, 0.0374, 0.2451], ["S", "8i", 0.2268, 0.25, 0.0149]], "relaxed_in": "r²SCAN", "starting_structure": "a calculated one from the Alexandria database"}, "values": {"filled_shells": {"Co 3d": {"electrons_per_atom": 7.7, "centre_eV": -1.96, "lower_mark_eV": -4.6, "upper_mark_eV": -0.7}, "Pd 4d": {"electrons_per_atom": 8.9, "centre_eV": -3.01, "lower_mark_eV": -5.5, "upper_mark_eV": -1.0}, "Rh 4d": {"electrons_per_atom": 7.8, "centre_eV": -3.0, "lower_mark_eV": -5.9, "upper_mark_eV": -1.0}, "S 3p": {"electrons_per_atom": 4.4, "centre_eV": -4.28, "lower_mark_eV": -6.5, "upper_mark_eV": -1.1}}, "states_at_the_fermi_level_per_eV_per_atom": 0.5, "mean_states_per_eV_per_atom_in_ranges_from_the_fermi_level": {"−1.5 to 0 eV": 0.91, "−0.3 to 0 eV": 0.51, "0 to 0.3 eV": 0.58, "0 to 1.5 eV": 0.3}, "shares_at_the_fermi_level_percent": {"S 3p": 44, "Pd 4d": 22, "Co 3d": 15, "Rh 4d": 13, "the rest": 6}, "states_at_the_fermi_level_per_eV_per_atom_of_its_element": {"Co 3d": 0.52, "Pd 4d": 0.76, "Rh 4d": 0.45, "S 3p": 0.39}}, "ground_state": {"method": "r²SCAN", "program": "our DFT code", "energy_above_hull_meV_per_atom": 45, "magnetic_order": "none"}, "notes_on_the_results": {"notes": ["Within 1.5 eV of the Fermi level the density of states, per eV and atom and averaged over about 0.1 eV, is highest (1.72) at −1.40 eV. It stays above half of that from −2.78 to −0.78 eV, which reaches beyond those 1.5 eV. Within 1.5 eV of the Fermi level it is lowest (0.004) at +0.85 eV."]}, "run_times": {"this_property": ["Our DFT code, r²SCAN single point with density of states (14 atoms, 7×7×7 k-mesh, 14×14×14 k-mesh for the density of states): 45 s on 16 vCPUs (AMD EPYC)."]}}